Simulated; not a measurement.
{"formula": "Mo2Pt", "space_group": "C2/m", "property": "plasma frequency and Fermi velocity", "method": {"name": "r²SCAN", "program": "The DFT code and BoltzTraP2 26.3.1", "known_error": "In our tests on 28 metals, its plasma frequencies missed the measured ones by 13% in the median and were mostly too high, most of all in the magnets Fe and FeSn, at 1.7 and 2.6 times the measured."}, "notes": ["BoltzTraP2 interpolated the bands from 1667 irreducible k-points. The sums over the Fermi surface are at 300 K, without spin–orbit coupling. The plasma frequency is Drude's, unscreened. All electrons are taken to have one mean free path λ, which isn't calculated. Correlations that make electrons heavier are left out."], "values": {"plasma_frequency_eV": 4.54, "rms_fermi_velocity_1e5_m_per_s": 4.43, "resistivity_times_mean_free_path_1e-16_ohm_m2": 11.7, "lowest_plasma_frequency_eV": 3.64, "highest_plasma_frequency_eV": 5.73, "resistivity_times_mean_free_path_along_best_axis_1e-16_ohm_m2": 8.1, "resistivity_times_mean_free_path_along_worst_axis_1e-16_ohm_m2": 16.4}, "structure": {"cell": {"a": 10.479, "b": 2.672, "c": 6.761, "beta": 103.3}, "sites": [["Mo", "4i", 0.1355, 0, 0.0205], ["Mo", "4i", 0.1913, 0, 0.6409], ["Pt", "4i", 0.4691, 0, 0.6923]], "relaxed_in": "r²SCAN", "starting_structure": "a calculated one from the Alexandria database"}, "ground_state": {"method": "r²SCAN", "program": "dft", "energy_above_hull_meV_per_atom": 94, "magnetic_order": "none"}, "notes_on_the_results": {"notes": ["The plasma frequency is 5.73 eV along b, 3.99 at 15° from c and 3.64 at 15° from the normal to the bc plane, with a root mean square of 4.54. On their own k-mesh, these sums have 0.62 states per eV and atom at the Fermi level.", "The resistivity times λ is 8.10 × 10⁻¹⁶ Ω m² along b, 14.0 at 17° from c and 16.4 at 17° from the normal to the bc plane, with a harmonic mean of 11.7."]}, "run_times": {"this_property": ["r²SCAN single point with band energies (6 atoms, 480 k-points, bands at 257 k-points): 28 s on 4 vCPUs (Intel Xeon).", "r²SCAN single point with band energies, 4 runs (6 atoms, 480 k-points): from 12 s (bands at 636 k-points) to 23 s (bands at 1,667 k-points) on 16 vCPUs (Intel Xeon), summing to 62 s.", "BoltzTraP2, band interpolation and Boltzmann transport, 3 runs (6 atoms): from 5 s (6 bands, 257 irreducible k-points) to 14 s (7 bands, 1,667 irreducible k-points) on 4 vCPUs (Intel Xeon), summing to 26 s.", "Together these used 20 vCPU-minutes."]}}